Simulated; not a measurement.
{"formula": "CaFeAuP", "space_group": "P4/nmm", "property": "band gap", "method": {"name": "HSE06, without phonons or spin–orbit coupling", "program": "dft", "known_error": "In our tests HSE06 closed several narrow gaps, of up to 0.3 eV, and an optical one of 0.75 eV. A zero can also be false where the real crystal has a lower symmetry."}, "notes": ["The run keeps the crystal's symmetry, so it could miss a gap that needs orbitals or charges to order.", "The remaining notes are on the crystal's structure and ground state.", "r²SCAN puts the magnetic metals Cr, Fe and Co too low in energy beside many of their compounds, so one that has been made can seem unstable, most of all where that element is among its competing phases.", "In square sheets of Fe in tetrahedra, r²SCAN gives moments that are too large, and often a gap. Real crystals with such sheets are mostly metals, with smaller moments or, as in FeSe and LiFeAs, no magnetic order.", "r²SCAN can give a metal moments that are too large, or that the real one lacks, and can choose the wrong order."], "caution": "The crystal's structure or ground state is in some doubt; see the notes after the results.", "structure": {"origin_choice": 2, "cell": {"a": 3.832, "c": 10.195}, "sites": [["Ca", "2c", 0.25, 0.25, 0.259], ["Fe", "2a", 0.75, 0.25, 0], ["Au", "2b", 0.75, 0.25, 0.5], ["P", "2c", 0.25, 0.25, 0.8737]], "relaxed_in": "r²SCAN", "starting_structure": "a calculated one from the Alexandria database"}, "values": {"band_gap_eV": 0.0}, "ground_state": {"method": "r²SCAN", "program": "dft", "energy_above_hull_meV_per_atom": 28, "band_gap_eV": 0.0, "band_gap_with_spin_orbit_eV": 0.0, "magnetic_order": "antiferromagnetic"}, "notes_on_the_results": {"notes": ["The remaining notes are on the crystal's structure and ground state.", "In its magnetic order, a distortion strains the crystal by up to 0.7%, which is averaged out in the structure that is given."]}, "run_times": {"this_property": ["HSE06 single point with band energies (16 atoms, 75 k-points, bands at 12 k-points, spin-polarised): 2.4 min on 16 vCPUs (AMD EPYC).", "HSE06 single point (16 atoms, 75 k-points, spin-polarised): 59 s on 16 vCPUs (AMD EPYC).", "Together these used 54 vCPU-minutes."]}}